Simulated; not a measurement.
{"formula": "MgSnP2", "space_group": "I-42d", "property": "point defect", "of": {"defect": "P vacancy"}, "method": {"name": "DD-RSH-CAM supercell at one k-point, with the atoms held where r²SCAN left them after a search in PBEsol, and corrected for its size", "program": "VASP 6.6.1, with our DFT code for the band gap and the permittivities, and pydefect 0.10.1 for the correction", "known_error": "Seven anion vacancies' levels were 0.2 eV from measured ones on average."}, "notes": ["Charges from +3 to −1 were calculated, in a supercell of 48 atoms whose images lie 11.0 Å apart. There, at one mean-value k-point, away from Γ, VASP relaxed 13 defect structures with PBEsol, and then, with r²SCAN, the best at each charge that the defect held. A relaxation stops, often at its first step in the second functional, once it is predicted to gain under 4 meV more in the first or 8 meV in the second, and that gain is counted. One that runs out of steps may have up to 50 meV left. The size correction (after Kumagai and Oba) uses a static permittivity of 10.4 to 11.1 by axis.", "The remaining notes are on the crystal's structure and ground state.", "The gap in r²SCAN is typically 20 to 30% too narrow, by our tests."], "caution": "Some of these results are doubtful; see the notes after them.", "values": {"host_band_gap_eV": 2.25, "stable_charges": [3, 1, 0, -1], "transition_levels": [{"charges": "+3/+1", "above_valence_band_eV": 0.11, "below_conduction_band_eV": 2.14}, {"charges": "+1/0", "above_valence_band_eV": 1.02, "below_conduction_band_eV": 1.22}, {"charges": "0/-1", "above_valence_band_eV": 1.37, "below_conduction_band_eV": 0.88}]}, "structure": {"cell": {"a": 5.901, "c": 11.496}, "sites": [["Mg", "4a", 0, 0, 0], ["Sn", "4b", 0, 0, 0.5], ["P", "8d", 0.2537, 0.25, 0.125]], "relaxed_in": "r²SCAN", "starting_structure": "a calculated one from the Materials Project"}, "ground_state": {"method": "r²SCAN", "program": "our DFT code", "energy_above_hull_meV_per_atom": 0, "magnetic_order": "none"}, "notes_on_the_results": {"notes": ["VASP then ran DD-RSH-CAM on five of the defect's structures and on the perfect cell, with the atoms held. Those are the states that were stable in r²SCAN or might become so, and the hybrid hasn't tested any other charge. The valence-band top is the perfect cell's highest level, moved by r²SCAN's step from its k-point to the true top, and the gap of 2.2 eV is DD-RSH-CAM's by our DFT code. These values leave out spin–orbit coupling, which hardly changes the ground state's gap. DD-RSH-CAM's share of exact exchange falls from 100% at short range to 12% at long range, which is the inverse of the crystal's electronic permittivity, and is half way between at 0.4 Å.", "As the Fermi level rises through the gap, the defect's charge goes from +3 to +1, then 0, then −1. (+3/+1) lies 0.11 eV above the valence-band top and 2.14 eV below the conduction-band bottom. It takes more than one electron at once (negative U), and there the charge +2 lies 0.12 eV higher. (+1/0) lies 1.02 eV above the valence-band top and 1.22 eV below the conduction-band bottom. (0/−1) lies 1.37 eV above the valence-band top and 0.88 eV below the conduction-band bottom.", "Counting from the valence-band top, the study from r²SCAN's energies, in HSE06's gap of 2.1 eV, has (+1/0) at 0.85 eV; (0/−1) at 1.22 eV. That puts (+1/0) 1.24 eV and (0/−1) 0.87 eV below HSE06's conduction-band bottom.", "At a charge of +3, its 2 nearest Sn (at first 2.52 Å away) move about 0.55 Å outwards, and its 2 nearest Mg (at first 2.55 Å away) move about 0.45 Å outwards. At a charge of +1, its 2 nearest Sn (at first 2.52 Å away) move about 0.2 Å inwards, and its 2 nearest Mg (at first 2.55 Å away) move about 0.35 Å outwards. At a charge of 0, with one unpaired electron and 52% of the atoms' spin on two Sn, its 2 nearest Sn (at first 2.52 Å away) move about 0.25 Å inwards, and its 2 nearest Mg (at first 2.55 Å away) move about 0.2 Å outwards. At a charge of −1, its 2 nearest Sn (at first 2.52 Å away) move about 0.3 Å inwards, and its 2 nearest Mg (at first 2.55 Å away) move about 0.05 Å inwards.", "That near the valence-band top, and at so high a charge, (+3/+1) may not lie in the gap at all, given the error of the correction for the cell's size."]}, "run_times": {"this_property": ["Our DFT code, r²SCAN DFPT permittivity and Born charges with their ground state (8 atoms, 75 k-points, 7×7×7 k-mesh for the density and further k-points of its own for the field's response): 2.2 min on 4 vCPUs (Intel Xeon Platinum 8124M).", "Our DFT code, RPA@r²SCAN dielectric matrix at one q-point with its ground state (8 atoms, 4 k-points, 835 empty bands, 150 eV screening cutoff): 11 s on 16 vCPUs (AMD EPYC).", "Our DFT code, DD-RSH-CAM single point (8 atoms, 75 k-points): 30 s on 16 vCPUs (AMD EPYC).", "Our DFT code, DD-RSH-CAM's screened stand-in single point with band energies (8 atoms, 75 k-points, bands at 3 k-points): 63 s on 16 vCPUs (Intel Xeon).", "Our DFT code, r²SCAN single point (8 atoms, 75 k-points): 9 s on 4 vCPUs (Intel Xeon Platinum 8488C).", "Our DFT code, HSE06 single point with band energies (8 atoms, 75 k-points, bands at 3 k-points): 26 s on 16 vCPUs (AMD EPYC).", "Our DFT code, r²SCAN single point with band energies (8 atoms, 5×5×5 k-mesh, bands at 4 k-points): 4 s on 4 vCPUs (AMD EPYC 9R45).", "Our DFT code, r²SCAN DFPT Γ-point phonons, permittivity and Born charges with their ground state (8 atoms, 75 k-points, 7×7×7 k-mesh for the density and further k-points of its own for the field's response): 73 s on 4 vCPUs (Intel Xeon 6975P-C).", "pydefect, finite-size charge corrections, 18 runs: 2 to 4 s each on 4 vCPUs (Intel Xeon), summing to 39 s.", "Its runs, timed or not, include those on the perfect crystal, and the semilocal search for the defect's structures."]}}